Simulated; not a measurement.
{"material": "amorphous Ge₃₂As₁₃Se₅₅", "nominal_atomic_percent": {"As": 13.0, "Ge": 32.0, "Se": 55.0}, "how_its_cells_were_made": "A learned potential (a NEP) cooled 6 melts of about 100 atoms (starting temperature 1200 K) at 0.7 K/ps, under 0.3 GPa, and another, PET-MAD, annealed them. VASP, in r²SCAN+rVV10 without spin, then relaxed each glass's atoms and volume at 0 K. The melts were cooled under a load, which was chosen to bring six trial glasses near their measured densities. So fast a quench leaves more disorder than a real glass has, and the composition may really crystallise or unmix.", "cell": "Number 6 of 6. One cell's values scatter about the glass's.", "atoms_in_the_cell": {"As": 14, "Ge": 32, "Se": 56}, "structure": {"method": "A learned potential's quench, last relaxed in r²SCAN+rVV10 by our DFT code.", "cubic_cell_side_angstrom": 14.337, "positions_angstrom": {"As": [[1.02, 0.61, 9.22], [12.12, 6.84, 2.19], [8.29, 12.83, 14.13], [11.83, 8.52, 12.46], [13.51, 2.13, 10.01], [0.72, 9.82, 10.98], [3.53, 13.94, 4.14], [2.94, 10.78, 10.48], [8.45, 6.16, 12.59], [12.57, 5.9, 5.73], [5.81, 3.05, 7.18], [8.63, 0.25, 7.37], [11.42, 1.0, 0.8], [6.08, 0.56, 7.38]], "Ge": [[7.52, 9.82, 4.48], [0.53, 7.2, 0.85], [8.81, 11.94, 2.12], [1.5, 7.58, 11.56], [9.76, 0.76, 3.83], [8.17, 12.91, 5.66], [1.08, 10.3, 13.51], [2.25, 11.1, 5.66], [10.32, 11.88, 5.28], [2.92, 2.74, 1.47], [13.28, 5.58, 9.96], [0.99, 7.87, 4.45], [8.28, 6.09, 3.4], [5.31, 12.95, 12.18], [11.8, 13.5, 12.57], [6.69, 2.75, 13.3], [1.22, 0.16, 3.57], [5.14, 7.84, 2.56], [6.06, 4.2, 10.32], [13.93, 14.03, 5.5], [6.16, 0.47, 9.83], [10.59, 10.63, 12.78], [7.16, 7.79, 9.21], [3.63, 5.82, 3.15], [10.28, 7.17, 13.88], [3.45, 0.03, 6.7], [6.27, 6.98, 13.62], [12.54, 13.72, 7.62], [5.1, 3.88, 3.74], [10.79, 6.88, 8.7], [0.33, 0.64, 0.08], [4.22, 8.73, 9.79]], "Se": [[13.29, 2.48, 0.63], [11.71, 5.4, 0.29], [9.91, 9.61, 4.75], [10.28, 6.12, 6.51], [7.15, 12.81, 10.66], [11.57, 12.05, 0.11], [1.39, 8.97, 2.42], [3.53, 11.63, 3.74], [14.21, 12.89, 9.08], [2.38, 8.79, 6.13], [6.7, 11.23, 6.27], [11.5, 13.38, 3.75], [13.06, 7.61, 8.74], [8.32, 10.45, 13.46], [5.4, 8.4, 7.72], [2.99, 6.71, 9.95], [5.14, 2.17, 2.04], [5.22, 4.77, 12.48], [14.16, 13.87, 12.35], [9.76, 1.84, 5.94], [4.26, 3.43, 9.02], [10.97, 5.13, 10.33], [0.44, 13.24, 1.69], [1.36, 2.53, 3.25], [9.86, 2.32, 2.05], [1.58, 5.6, 4.51], [13.01, 8.17, 5.0], [11.73, 4.97, 3.66], [1.09, 1.21, 6.87], [10.94, 12.1, 10.9], [2.44, 1.54, 13.82], [7.33, 4.02, 4.47], [11.59, 1.18, 8.94], [14.32, 5.83, 12.08], [13.26, 9.12, 14.33], [4.09, 10.95, 12.61], [3.97, 2.93, 5.67], [10.09, 8.23, 1.68], [7.55, 2.31, 10.68], [8.69, 4.06, 13.74], [7.65, 13.99, 3.55], [2.92, 5.04, 0.95], [14.33, 11.63, 5.2], [7.59, 5.46, 8.98], [4.14, 0.38, 11.05], [10.58, 1.2, 12.88], [11.26, 11.72, 7.44], [6.76, 10.61, 2.41], [6.58, 7.63, 4.74], [5.95, 13.25, 0.1], [14.29, 3.93, 8.58], [6.21, 8.72, 11.15], [9.37, 8.73, 9.22], [3.2, 12.1, 7.53], [2.5, 8.07, 13.69], [6.48, 5.94, 1.59]]}}, "density": {"method": "The volume that VASP's r²SCAN+rVV10 gave after the learned potential's quench.", "known_error": "It was about 4% under the measured density in 32 chalcogenide glasses and films.", "g_per_cm3": 4.39}, "thermal_conductivity": {"method": "Calculated by the harmonic theory of Allen and Feldman, in r²SCAN+rVV10 without spin, by our plane-wave PAW DFT code. That relaxed the cell's atoms again at its volume, to 0.003 eV/Å, and found its force constants by perturbation theory, at 300 eV and Γ. They were interpolated to 4×4×4 wavevectors, with the long-ranged forces of the Born charges. A mode's diffusivity sums its couplings to the others by the heat flux, and we gave that sum's delta function a Gaussian's standard deviation of 0.42 meV, which is four spacings of the lower half of the modes. The modes have Bose–Einstein statistics, and the structure is frozen at every temperature. Anharmonicity, the long free paths of sound waves, any electrons' heat and a film's interfaces are left out.", "known_error": "It usually reads low, and it failed its check on changes. For about 35 chalcogenide glasses and films at room temperature, it gave a median of about 0.75 of the measured value, and 0.6 to 1.15 for eight in ten. Most bulk selenides read about 0.7, as did Ge₂Sb₂Te₅, the best-measured film, while one laboratory's films and two Te-rich glasses mostly read high. It followed the changes among bulk Ge–Ga–Se glasses, but among like tellurides it did worse than assuming none. Other temperatures are unchecked, and many such glasses soften or crystallise below 600 K.", "at_300_k_w_per_m_k": 0.157, "along_x_y_and_z_at_300_k_w_per_m_k": [0.164, 0.148, 0.158], "by_temperature_w_per_m_k": {"100 K": 0.139, "150 K": 0.149, "200 K": 0.153, "250 K": 0.155, "300 K": 0.157, "400 K": 0.158, "500 K": 0.159, "600 K": 0.159}}, "dielectric_response": {"method": "Perturbation theory in r²SCAN+rVV10 by our DFT code, on one shifted k-point, with the ions' part from the harmonic modes at Γ. One soft mode can dominate that part in a cell.", "known_error": "These weren't checked against measurements, and defect levels in a quenched cell's gap can inflate them. In 99 chalcogenide cells the electronic constant was a median 6% above that of a method in VASP, and the static one 9%. In this cell, the program warned that the k-points may be too few for this response.", "electronic_dielectric_constant": 7.84, "static_dielectric_constant": 11.1, "mean_born_charges_e": {"As": 0.66, "Ge": 2.17, "Se": -1.41}}, "run_times": ["r²SCAN+rVV10 relaxation, perturbation theory with a field and Allen–Feldman sums in our DFT code (102 atoms): 1,066 s on 16 vCPUs (AMD EPYC)."]}